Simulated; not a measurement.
{"defect": "one of the stack's own C–C bonds", "passivant": "N", "place": "1.1 Å into the 4H-SiC from interface 1, the Si face, (0001), of 4H-SiC under SiO₂", "stack": "SiO₂ on the polar faces of 4H-SiC (model 4)", "series": ["the passivants of one bond (at C155–C169, one of the stack's own C–C bonds) in a stack of SiO₂ on the polar faces of 4H-SiC (model 4), by the passivant"], "model": "The clean cell has 280 atoms and is 11.1 × 11.1 Å in the plane. It repeats 15 Å of 4H-SiC and 11 Å of amorphous SiO₂, with no vacuum. In the plane the 4H-SiC has r²SCAN's lattice constant (a = 3.078 Å). The film is one small, fully bonded network of about 2.3 g/cm³, which stands in for the glass. Interface 1 has 11 Si–O bonds to the film, with one C adatom on a hollow between three Si (the H3 site) and one C atom on a Si site of the top plane. Interface 2 has six C–Si and three C–O bonds to the film. The cell is one of 48 networks that were annealed by switching bonds under a model of springs, with eight H atoms on chosen sorts of site. The learned potential PET-MAD relaxed the lowest, and r²SCAN chose among eight for a low energy, a clean gap, a small field in the channel and a usual density. The cell was aged until 47 anneals and pushes with PET-MAD proposed nothing that r²SCAN put 0.01 eV lower. r²SCAN then relaxed its atoms and its period. A real interface has many local structures, and this is only one.", "method": "Plane-wave PAW DFT in our DFT code, with waves that fade out about a cutoff of 510 eV and end at 561, the one k-point (¼, ¼, ¼) and 0.01 eV of Gaussian smearing. The meta-GGA r²SCAN and the screened hybrid HSE06 each relaxed all the atoms, at a fixed lattice. The learned potential PET-MAD, which knows no charge, relaxed 44 starts of the bare defect and 86 with the passivant, and proposed their forms. Rough neutral single points, and then the relaxed states' orbitals, suggested which charges could be stable with the Fermi level between about -1.6 and 4.7 eV on HSE06's scale below. No charge past ±4 was tried, nor past ±2 in a cell that differs from the clean one only by an O atom or an added H. r²SCAN relaxed the likeliest forms, and any that were built by rule, with the charge +2, +1, 0, −1 or −2 when bare and +3, +2, +1, 0, −1, −2 or −3 with the passivant. In each charge that the bare defect or the passivated one held, it also relaxed any new form among the lowest two that another learned potential found from those forms and 32 or more distortions. For the bare and the passivated defect that search had two rounds, whose starts and forms are counted together, repeats included. The second had more and other distortions, and handed up to twice as many forms to r²SCAN. HSE06 relaxed the lowest of them, and further starts. Each charge's lowest state was then solved again with a free spin and a search for lower electronic states. A charge counts only if it stays at the defect, and its periodic images are removed by this study's own solution of Komsa and Pasquarello's model for layered dielectrics. The single points are only of the charges that HSE06 holds. So small a cell can't show a shallow level. A layer's band edges are calculated apart, in the same functional on a k-mesh, and lined up by the potential at its inner atoms. They are the bulk material's, and lack a thin layer's confinement, though a monolayer's are those of the lone sheet. A crystal's have r²SCAN's shift from spin–orbit coupling, which nothing else has, and a glass's lie in the tails of its bands. No energy has vibrations or temperature.", "known_errors": "Against 10 measured activation energies of H₂'s reaction with dangling bonds and of the H's loss, with zero-point terms, HSE06 was 0.35 eV off on average (16% of their size). That missed our marks, but beat predicting no change between like cases. The others' mean misses were: HISS 0.36 eV (17%), r²SCAN 0.39 eV (18%). At the Si and Ge of a channel, its barriers counted from H₂ in the gas were on average 0.33 eV too low (21%), and its energies to free an H atom 0.48 eV too high (18%). Some of the measured barriers count from H₂ dissolved in the oxide, which could move that first error by 0.1 eV (6%) either way. Those are all in Si, SiGe, SiC or SiO₂, and no other material's, passivant's or step's energy was checked. r²SCAN's anharmonic X–H stretches were on average 2.6% from 12 measured ones, some of them on free surfaces. That failed our check, as it did no better between like cases than predicting no change. Against 10 measured levels of dangling bonds at Si and SiC under SiO₂, HSE06 was 0.58 eV off on average (28% of the gap). That failed our check, as it did no better between like cases than predicting no change. On Si its +1/0 levels were on average 0.31 eV too low (28%), and its 0/−1 levels 0.13 eV too high (12%). On SiC those of a C adatom over a second-layer C, which may not be the measured centre, were 2.01 eV too high (62%). On the hollow site, which was tried afterwards, its +1/0 level was 0.43 eV too low (13%), and its 0/−1 level 0.92 eV too high (28%). Against 46 measured levels of main-group defects in bulk crystals, placed in the middle of such stacks' channels, HSE06 gave a value for 43, and was 0.13 eV off on average (7% of the gap). That missed our marks, but beat predicting no change between like cases. Against 24 measured levels of transition metals placed likewise, HSE06 was 0.18 eV off on average (13% of the gap). That passed our check. Against 9 measured levels in insulators, which are less surely assigned, HSE06 gave a value for 7, and was 0.54 eV off on average (8% of the insulator's calculated gap), mostly too low. That missed our marks, but beat predicting no change between like cases. Against 36 measured valence offsets at insulators, HSE06 was 0.73 eV off on average (36% of their size), mostly too low. That missed our marks, but beat predicting no change between like cases. HSE06's isotropic hyperfine couplings were a median of 22% from 9 measured ones. That missed our marks, but beat predicting no change between like cases. This stack's HSE06 barrier for holes from 4H-SiC into amorphous SiO₂, at its (0001) face, is 0.30 eV (11%) under the median of 4 laboratories' measurements, which span 1.1 eV. This stack's HSE06 barrier for electrons from the valence edge of 4H-SiC into amorphous SiO₂, at its (0001) face, is 1.05 eV (18%) under one laboratory's measurement. A 4×4 k-mesh moved r²SCAN's formation energies of seven defects by up to 0.03 eV (about 1%) in a stack on Si that is 12 Å wide, and a Si vacancy's by 0.18 eV (about 5%) in one of 11 Å. The search for forms had one round unless the method says two, and it can miss a lower one, above all in a glass. After one round, a harder search put some charge over 0.1 eV lower in r²SCAN in 18 of 70 random defects, by 0.55 eV on average (19% of those formation energies) and up to 1.3. After two, a third round did so in 8 of 50 others, by 0.47 eV on average (23% of those formation energies) and up to 1.0. A state with fewer than two unpaired electrons had our DFT code's light search for lower electronic states, and its standard one lowered none of 180 such states. In 139 defects, VASP's r²SCAN levels on the same structures differed by 0.02 eV on average (0.8% of the first layer's HSE06 gap). In 73 cases drawn at random, a wider search from another seed found a passivated form over 0.1 eV lower in r²SCAN for 21, by up to 3.44 eV (74% of its binding energy). In 69 cases, VASP's r²SCAN binding energy on the same structures differed by 0.03 eV on average (0.5%).", "notes": ["In HSE06's charge +1 the passivant has left the defect's own atoms, and bonds to Si140, Si172 and Si173.", "In HSE06's charge 0 the passivant has left the defect's own atoms, and bonds to Si140, Si172 and Si173.", "In HSE06's charge +3, +2, +1, 0 and −1 the named bond is still whole, and another has broken.", "At a level outside the gap of 4H-SiC, one of the two charges would in time give its carrier to those bands. It stays at the defect here, since this thin cell's gap is wider or its own atoms hold it.", "Bare: In HSE06's charge +2 and +1 one of the stack's own H atoms has left its bond (C169–H183), which makes another defect. Its energy and levels include that reaction.", "With the passivant: In HSE06 these atoms have left their sites in the clean stack, by up to 2.3 Å: in charge +1 and 0, C155. The energies and levels of such a charge include that rearrangement.", "With the passivant: In HSE06's charge +3, +2 and −1 one of the stack's own H atoms has left its bond (C169–H183), which makes another defect. Its energy and levels include that reaction."], "conventions": "Edges, levels and orbitals count from each functional's own valence edge of 4H-SiC, where that layer comes nearest to the bare defect. A built-in field makes that edge vary with depth, which moves any energy that changes the charge. A binding energy is what it takes to remove the passivant, and a reaction energy is negative where passivation gives energy off. An energy at an edge or at mid-gap has the Fermi level there in 4H-SiC, and each defect in its lowest held charge. Atoms keep their numbers in the clean stack, added ones follow those, and z runs across the layers. Each near atom is at its periodic image nearest the defect, so a bond may cross the cell's edge. An IAO charge is an atom's charge in our DFT code's intrinsic atomic orbitals.", "band_edges_eV": {"HSE06": {"4H-SiC": {"valence": 0.0, "conduction": 3.13}, "amorphous SiO₂": {"valence": -2.52, "conduction": 4.95}}, "HISS": {"4H-SiC": {"valence": 0.0, "conduction": 3.67}, "amorphous SiO₂": {"valence": -2.87, "conduction": 5.67}}, "TASK": {"4H-SiC": {"valence": 0.0, "conduction": 2.96}, "amorphous SiO₂": {"valence": -2.3, "conduction": 6.19}}, "r²SCAN": {"4H-SiC": {"valence": 0.0, "conduction": 2.6}, "amorphous SiO₂": {"valence": -2.1, "conduction": 4.26}}, "G₀W₀ from HSE06, in the bulk crystal, on HSE06's scale, with no like correction to the defect's levels": {"known_error": "G₀W₀'s edges aren't shown to be better than the hybrids'. It has no vertex terms or vibrations, its gap of Si is 1.41 eV, or 26% over the 1.12 measured at room temperature, and a start from r²SCAN made seven crystals' gaps 6 to 15% narrower.", "4H-SiC": {"valence": -0.68, "conduction": 3.01}}}, "binding_energy_eV": {"against a free N atom": {"with both in charge +2": {"HSE06": 4.59, "HISS": 4.71, "r²SCAN": 4.74}, "with both in charge +1": {"HSE06": 5.99, "HISS": 6.09, "r²SCAN": 6.16}, "with both in charge 0": {"HSE06": 3.56, "HISS": 3.73, "r²SCAN": 3.75}, "with both in charge −1": {"HSE06": 5.19, "HISS": 5.04, "r²SCAN": 5.16}, "at the valence edge": {"HSE06": 4.91, "HISS": 4.87, "r²SCAN": 4.87}, "at mid-gap": {"HSE06": 3.56, "HISS": 3.73, "r²SCAN": 3.75}, "at the conduction edge": {"HSE06": 3.97, "HISS": 4.04, "r²SCAN": 4.02}}}, "reaction_energy_at_mid-gap_eV": {"exchanging atoms with N₂ molecules": {"HSE06": 1.35, "HISS": 0.96, "r²SCAN": 1.04}, "from NH₃, giving off 3/2 H₂": {"HSE06": 2.46, "HISS": 2.19, "r²SCAN": 2.03}}, "effect on the gap of 4H-SiC": {"bare, it has a deep level in the gap; with the passivant, it has a deep level in the gap": ["HSE06", "HISS"], "bare, it is neutral across the gap; with the passivant, it has a deep level in the gap": ["TASK", "r²SCAN"]}, "lowest_held_charges_as_the_Fermi_level_rises_through_that_gap": {"bare": {"HSE06": ["+2", "0"], "HISS": ["+2", "0"], "TASK": ["0"], "r²SCAN": ["0"]}, "passivated": {"HSE06": ["+1", "0", "−1"], "HISS": ["+1", "0", "−1"], "TASK": ["+1", "0", "−1"], "r²SCAN": ["+1", "0", "−1"]}}, "charge_transition_levels_eV": {"bare": {"+2/+1, which are never the lowest together in HSE06": {"HSE06": 1.08, "HISS": 1.22, "TASK": 0.76, "r²SCAN": 0.67}, "+2/0": {"HSE06": 0.1, "HISS": 0.29, "TASK": -0.44, "r²SCAN": -0.31}, "+1/0, which are never the lowest together in HSE06": {"HSE06": -0.89, "HISS": -0.63, "TASK": -1.63, "r²SCAN": -1.29}, "0/−1, which are never the lowest together in HSE06": {"HSE06": 4.35, "HISS": 4.68, "TASK": 3.89, "r²SCAN": 3.75}, "0/−2": {"HSE06": 4.03, "HISS": 4.43, "TASK": 3.61}, "−1/−2, which are never the lowest together in HSE06": {"HSE06": 3.71, "HISS": 4.19, "TASK": 3.33}}, "passivated": {"+3/+2": {"HSE06": -0.6, "HISS": -0.55, "TASK": -0.95}, "+2/+1": {"HSE06": -0.32, "HISS": -0.15, "TASK": -1.14, "r²SCAN": -0.76}, "+1/0": {"HSE06": 1.54, "HISS": 1.73, "TASK": 1.27, "r²SCAN": 1.12}, "0/−1": {"HSE06": 2.72, "HISS": 3.36, "TASK": 2.27, "r²SCAN": 2.33}}}, "agreement_of_the_functionals": {"spread_of_the_binding_energy_at_mid-gap": "0.19 eV, or 5% of HSE06's binding energy", "all_give_the_reaction_with_the_elements_one_sign": true}, "bare_at_mid-gap_in_HSE06": [{"charge": "0", "net_spin_moment_mu_B": 0, "atoms": [{"atom": "C155", "bonds_angstrom": {"C169": 1.641, "Si173": 1.91, "Si140": 1.923, "Si172": 1.94}, "bond_angles_degrees": [103.2, 105.0, 106.6, 109.7, 115.0, 116.3], "iao_charge": -0.79, "iao_charge_in_the_clean_stack": -0.79}, {"atom": "C169", "bonds_angstrom": {"H183": 1.092, "C152": 1.638, "C153": 1.638, "C155": 1.641}, "bond_angles_degrees": [105.1, 105.3, 105.5, 113.0, 113.3, 113.6], "iao_charge": -0.1, "iao_charge_in_the_clean_stack": -0.1}], "distances_across_the_defect_angstrom": {"C155–C169": 1.64}, "largest_move_of_a_host_atom_angstrom": {"within 5 Å": 0.0, "beyond": 0.01}, "included_correction_for_periodic_images_eV": 0.0}], "passivated_in_HSE06": [{"charge": "+3", "net_spin_moment_mu_B": 0, "atoms": [{"atom": "N281", "bonds_angstrom": {"C155": 1.332, "Si173": 1.893, "Si140": 2.009, "Si172": 2.193}, "bond_angles_degrees": [98.5, 102.8, 108.2, 111.0, 112.9, 123.0], "iao_charge": -0.6}, {"atom": "C155", "bonds_angstrom": {"H183": 1.096, "N281": 1.332, "C169": 1.422}, "bond_angles_degrees": [118.9, 119.5, 121.4], "iao_charge": 0.14, "iao_charge_in_the_clean_stack": -0.79}, {"atom": "C169", "bonds_angstrom": {"C155": 1.422, "C152": 1.425, "C153": 1.47}, "bond_angles_degrees": [101.3, 120.1, 138.2], "iao_charge": 0.2, "iao_charge_in_the_clean_stack": -0.1}, {"atom": "Si140", "bonds_angstrom": {"C127": 1.842, "C128": 1.844, "C124": 1.861, "N281": 2.009}, "bond_angles_degrees": [102.7, 106.6, 110.1, 111.8, 112.4, 112.7], "iao_charge": 1.13, "iao_charge_in_the_clean_stack": 1.03}, {"atom": "Si172", "bonds_angstrom": {"O234": 1.587, "C160": 1.804, "C154": 1.841, "N281": 2.193}, "bond_angles_degrees": [100.4, 102.6, 102.7, 110.5, 117.7, 119.4], "iao_charge": 1.37, "iao_charge_in_the_clean_stack": 1.27}, {"atom": "Si173", "bonds_angstrom": {"O233": 1.615, "C161": 1.81, "C158": 1.826, "N281": 1.893}, "bond_angles_degrees": [102.7, 104.3, 104.5, 106.6, 117.8, 118.9], "iao_charge": 1.38, "iao_charge_in_the_clean_stack": 1.27}, {"atom": "H183", "bonds_angstrom": {"C155": 1.096}, "iao_charge": 0.25, "iao_charge_in_the_clean_stack": 0.19}], "distances_across_the_defect_angstrom": {"C155–C169": 1.42}, "new_bonds_angstrom": {"Si140–N281": 2.01, "C155–H183": 1.1, "C155–N281": 1.33, "Si172–N281": 2.19, "Si173–N281": 1.89}, "broken_bonds_angstrom": {"Si140–C155": 2.95, "C155–Si172": 2.73, "C155–Si173": 2.54, "C169–H183": 2.17}, "largest_move_of_a_host_atom_angstrom": {"within 5 Å": 1.1, "beyond": 0.07}, "localised_orbitals": [{"eV": 0.19, "spin": "both", "filling": 0.0, "share_on_the_near_atoms": 0.87, "largest_shares": {"C155": 0.32, "C169": 0.11, "N281": 0.11, "C153": 0.07}}, {"eV": 0.54, "spin": "both", "filling": 0.0, "share_on_the_near_atoms": 0.84, "largest_shares": {"C169": 0.3, "C155": 0.12, "C153": 0.07, "C152": 0.07}}], "included_correction_for_periodic_images_eV": 0.89}, {"charge": "+2", "net_spin_moment_mu_B": 1, "atoms": [{"atom": "N281", "bonds_angstrom": {"C155": 1.442, "Si173": 1.863, "Si172": 1.899, "Si140": 2.016}, "bond_angles_degrees": [95.6, 102.3, 107.4, 111.4, 117.9, 122.4], "iao_charge": -0.68}, {"atom": "C155", "bonds_angstrom": {"H183": 1.083, "C169": 1.438, "N281": 1.442}, "bond_angles_degrees": [115.8, 119.0, 123.1], "iao_charge": -0.13, "iao_charge_in_the_clean_stack": -0.79}, {"atom": "C169", "bonds_angstrom": {"C155": 1.438, "C152": 1.456, "C153": 1.474}, "bond_angles_degrees": [112.8, 114.2, 132.6], "iao_charge": 0.24, "iao_charge_in_the_clean_stack": -0.1}, {"atom": "Si140", "bonds_angstrom": {"C127": 1.847, "C128": 1.855, "C124": 1.875, "N281": 2.016}, "bond_angles_degrees": [104.6, 105.3, 110.5, 111.0, 111.6, 113.6], "iao_charge": 1.12, "iao_charge_in_the_clean_stack": 1.03}, {"atom": "Si172", "bonds_angstrom": {"O234": 1.612, "C160": 1.827, "C154": 1.874, "N281": 1.899}, "bond_angles_degrees": [104.9, 106.0, 107.0, 108.3, 114.4, 115.6], "iao_charge": 1.38, "iao_charge_in_the_clean_stack": 1.27}, {"atom": "Si173", "bonds_angstrom": {"O233": 1.619, "C161": 1.829, "C158": 1.836, "N281": 1.863}, "bond_angles_degrees": [103.6, 104.4, 105.7, 110.6, 115.8, 116.2], "iao_charge": 1.38, "iao_charge_in_the_clean_stack": 1.27}, {"atom": "H183", "bonds_angstrom": {"C155": 1.083}, "iao_charge": 0.23, "iao_charge_in_the_clean_stack": 0.19}], "distances_across_the_defect_angstrom": {"C155–C169": 1.44}, "new_bonds_angstrom": {"Si140–N281": 2.02, "C155–H183": 1.08, "C155–N281": 1.44, "Si172–N281": 1.9, "Si173–N281": 1.86}, "broken_bonds_angstrom": {"Si140–C155": 3.04, "C155–Si172": 2.49, "C155–Si173": 2.59, "C169–H183": 2.22}, "largest_move_of_a_host_atom_angstrom": {"within 5 Å": 1.19, "beyond": 0.08}, "hirshfeld_spins": {"C155": 0.57, "N281": 0.09}, "hyperfine_couplings_MHz": [{"atom": "C155", "isotope": "C-13", "isotropic": 114.1, "principal_values": [35.4, 36.2, 270.6]}, {"atom": "C153", "isotope": "C-13", "isotropic": 39.7, "principal_values": [35.2, 35.3, 48.5]}, {"atom": "C152", "isotope": "C-13", "isotropic": 35.7, "principal_values": [31.4, 31.6, 44.0]}, {"atom": "C169", "isotope": "C-13", "isotropic": -26.2, "principal_values": [-29.7, -25.3, -23.5]}], "localised_orbitals": [{"eV": 1.03, "spin": "down", "filling": 0.0, "share_on_the_near_atoms": 0.84, "largest_shares": {"C169": 0.41, "C152": 0.08, "C153": 0.07}}, {"eV": 1.05, "spin": "up", "filling": 0.0, "share_on_the_near_atoms": 0.84, "largest_shares": {"C169": 0.41, "C152": 0.08, "C153": 0.07}}, {"eV": 2.01, "spin": "down", "filling": 0.0, "share_on_the_near_atoms": 0.9, "largest_shares": {"C155": 0.46, "H183": 0.09, "N281": 0.08}}], "included_correction_for_periodic_images_eV": 0.38}, {"charge": "+1", "net_spin_moment_mu_B": 0, "atoms": [{"atom": "N281", "bonds_angstrom": {"Si173": 1.742, "Si140": 1.764, "Si172": 1.767}, "bond_angles_degrees": [113.3, 118.4, 119.2], "iao_charge": -1.09}, {"atom": "C155", "bonds_angstrom": {"C169": 1.271, "C153": 1.332}, "bond_angles_degrees": [166.1], "iao_charge": 0.22, "iao_charge_in_the_clean_stack": -0.79}, {"atom": "C169", "bonds_angstrom": {"H183": 1.083, "C155": 1.271, "C152": 1.524}, "bond_angles_degrees": [110.8, 123.3, 125.8], "iao_charge": -0.2, "iao_charge_in_the_clean_stack": -0.1}, {"atom": "Si140", "bonds_angstrom": {"N281": 1.764, "C127": 1.868, "C128": 1.88, "C124": 1.903}, "bond_angles_degrees": [105.1, 107.4, 107.4, 109.2, 110.9, 116.9], "iao_charge": 1.16, "iao_charge_in_the_clean_stack": 1.03}, {"atom": "C153", "bonds_angstrom": {"C155": 1.332, "Si167": 1.907, "Si170": 1.913, "Si138": 1.966}, "bond_angles_degrees": [98.6, 106.4, 109.4, 111.9, 115.2, 115.2], "iao_charge": -0.77, "iao_charge_in_the_clean_stack": -0.8}, {"atom": "Si172", "bonds_angstrom": {"O234": 1.633, "N281": 1.767, "C160": 1.862, "C154": 1.905}, "bond_angles_degrees": [102.4, 104.6, 111.3, 111.6, 112.6, 113.7], "iao_charge": 1.39, "iao_charge_in_the_clean_stack": 1.27}, {"atom": "Si173", "bonds_angstrom": {"O233": 1.638, "N281": 1.742, "C158": 1.862, "C161": 1.865}, "bond_angles_degrees": [101.0, 102.6, 110.0, 112.3, 115.1, 116.4], "iao_charge": 1.39, "iao_charge_in_the_clean_stack": 1.27}], "distances_across_the_defect_angstrom": {"C155–C169": 1.27}, "new_bonds_angstrom": {"Si140–N281": 1.76, "C153–C155": 1.33, "Si172–N281": 1.77, "Si173–N281": 1.74}, "broken_bonds_angstrom": {"Si140–C155": 3.45, "C153–C169": 2.58, "C155–Si172": 3.87, "C155–Si173": 3.35}, "largest_move_of_a_host_atom_angstrom": {"within 5 Å": 2.27, "beyond": 0.06}, "localised_orbitals": [{"eV": -0.57, "spin": "both", "filling": 1.0, "share_on_the_near_atoms": 0.43, "largest_shares": {"N281": 0.07, "C169": 0.07, "C155": 0.07, "C152": 0.06}}, {"eV": 2.17, "spin": "both", "filling": 0.0, "share_on_the_near_atoms": 0.84, "largest_shares": {"C155": 0.43, "C153": 0.1, "C152": 0.07}}], "included_correction_for_periodic_images_eV": 0.09}, {"charge": "0", "net_spin_moment_mu_B": 1, "atoms": [{"atom": "N281", "bonds_angstrom": {"Si173": 1.741, "Si140": 1.753, "Si172": 1.759}, "bond_angles_degrees": [114.0, 119.1, 119.7], "iao_charge": -1.08}, {"atom": "C155", "bonds_angstrom": {"C169": 1.296, "C153": 1.423}, "bond_angles_degrees": [143.7], "iao_charge": -0.04, "iao_charge_in_the_clean_stack": -0.79}, {"atom": "C169", "bonds_angstrom": {"H183": 1.087, "C155": 1.296, "C152": 1.511}, "bond_angles_degrees": [117.1, 118.2, 124.5], "iao_charge": -0.22, "iao_charge_in_the_clean_stack": -0.1}, {"atom": "Si140", "bonds_angstrom": {"N281": 1.753, "C127": 1.873, "C128": 1.884, "C124": 1.9}, "bond_angles_degrees": [104.6, 106.8, 107.4, 109.1, 110.6, 118.3], "iao_charge": 1.17, "iao_charge_in_the_clean_stack": 1.03}, {"atom": "C153", "bonds_angstrom": {"C155": 1.423, "Si170": 1.85, "Si167": 1.873, "Si138": 1.903}, "bond_angles_degrees": [98.8, 101.4, 108.2, 112.8, 114.2, 121.0], "iao_charge": -0.84, "iao_charge_in_the_clean_stack": -0.8}, {"atom": "Si172", "bonds_angstrom": {"O234": 1.637, "N281": 1.759, "C160": 1.866, "C154": 1.906}, "bond_angles_degrees": [101.7, 103.9, 111.4, 111.7, 113.0, 114.3], "iao_charge": 1.39, "iao_charge_in_the_clean_stack": 1.27}, {"atom": "Si173", "bonds_angstrom": {"O233": 1.639, "N281": 1.741, "C158": 1.858, "C161": 1.877}, "bond_angles_degrees": [101.2, 101.6, 110.0, 113.5, 113.7, 117.3], "iao_charge": 1.39, "iao_charge_in_the_clean_stack": 1.27}], "distances_across_the_defect_angstrom": {"C155–C169": 1.3}, "new_bonds_angstrom": {"Si140–N281": 1.75, "C153–C155": 1.42, "Si172–N281": 1.76, "Si173–N281": 1.74}, "broken_bonds_angstrom": {"Si140–C155": 3.55, "C153–C169": 2.58, "C155–Si172": 3.8, "C155–Si173": 3.18}, "largest_move_of_a_host_atom_angstrom": {"within 5 Å": 2.23, "beyond": 0.09}, "hirshfeld_spins": {"C155": 0.61}, "hyperfine_couplings_MHz": [{"atom": "C155", "isotope": "C-13", "isotropic": 269.0, "principal_values": [193.0, 215.1, 398.9]}, {"atom": "Si170", "isotope": "Si-29", "isotropic": -82.4, "principal_values": [-93.6, -76.9, -76.6]}, {"atom": "Si138", "isotope": "Si-29", "isotropic": -73.9, "principal_values": [-87.5, -67.3, -66.9]}, {"atom": "C152", "isotope": "C-13", "isotropic": 61.6, "principal_values": [54.0, 54.9, 75.9]}], "localised_orbitals": [{"eV": 0.3, "spin": "up", "filling": 1.0, "share_on_the_near_atoms": 0.78, "largest_shares": {"C155": 0.19, "C169": 0.17, "N281": 0.12, "C153": 0.08}}, {"eV": 0.41, "spin": "down", "filling": 1.0, "share_on_the_near_atoms": 0.79, "largest_shares": {"C169": 0.21, "C155": 0.17, "N281": 0.11, "C152": 0.09}}, {"eV": 0.76, "spin": "up", "filling": 1.0, "share_on_the_near_atoms": 0.82, "largest_shares": {"C155": 0.46, "C153": 0.12, "C152": 0.07}}], "included_correction_for_periodic_images_eV": 0.0, "near_atoms_angstrom": {"C155": [-1.01, 0.38, 0.25], "C169": [-0.61, -0.83, 0.45], "H183": [-0.08, -1.05, 1.37], "N281": [1.62, 0.45, -0.7], "C152": [-0.88, -1.99, -0.48], "C153": [-1.85, 1.19, -0.57], "Si173": [1.66, 2.07, -0.05], "Si172": [2.59, -0.81, 0.06], "Si140": [1.32, 0.38, -2.42], "O233": [1.45, 2.14, 1.57], "C124": [-0.42, -0.11, -3.01], "Si170": [-1.36, 2.89, -0.03], "Si138": [-1.74, 1.11, -2.47], "O234": [2.66, -0.71, 1.69], "Si177": [0.4, -3.21, 0.06], "C158": [0.37, 3.26, -0.65], "C154": [2.1, -2.56, -0.51], "Si166": [-2.63, -2.37, -0.01], "Si167": [-3.52, 0.63, 0.08], "O241": [-1.45, 2.88, 1.6], "O225": [-3.49, 0.34, 1.71], "O264": [-2.82, -2.29, 1.63], "C127": [2.56, -0.87, -3.06], "C128": [1.69, 2.09, -3.11], "C161": [3.36, 2.64, -0.61], "C160": [4.31, -0.35, -0.49]}}, {"charge": "−1", "net_spin_moment_mu_B": 0, "atoms": [{"atom": "N281", "bonds_angstrom": {"H183": 1.013, "C169": 1.269}, "bond_angles_degrees": [111.5], "iao_charge": -0.52}, {"atom": "C155", "bonds_angstrom": {"C169": 1.578, "Si172": 1.907, "Si173": 1.922, "Si140": 1.925}, "bond_angles_degrees": [98.8, 101.8, 108.6, 109.9, 117.6, 119.9], "iao_charge": -0.82, "iao_charge_in_the_clean_stack": -0.79}, {"atom": "C169", "bonds_angstrom": {"N281": 1.269, "C152": 1.564, "C155": 1.578}, "bond_angles_degrees": [114.2, 120.4, 123.0], "iao_charge": 0.22, "iao_charge_in_the_clean_stack": -0.1}, {"atom": "C153", "bonds_angstrom": {"Si170": 1.764, "Si138": 1.772, "Si167": 1.779}, "bond_angles_degrees": [112.3, 113.0, 116.4], "iao_charge": -1.25, "iao_charge_in_the_clean_stack": -0.8}, {"atom": "H183", "bonds_angstrom": {"N281": 1.013}, "iao_charge": 0.28, "iao_charge_in_the_clean_stack": 0.19}], "distances_across_the_defect_angstrom": {"C155–C169": 1.58}, "new_bonds_angstrom": {"C169–N281": 1.27, "H183–N281": 1.01}, "broken_bonds_angstrom": {"C153–C169": 2.69, "C169–H183": 1.89}, "largest_move_of_a_host_atom_angstrom": {"within 5 Å": 1.19, "beyond": 0.12}, "localised_orbitals": [{"eV": -0.2, "spin": "both", "filling": 1.0, "share_on_the_near_atoms": 0.5, "largest_shares": {"N281": 0.25, "C155": 0.06, "C181": 0.04, "H183": 0.04}}, {"eV": 1.57, "spin": "both", "filling": 1.0, "share_on_the_near_atoms": 0.65, "largest_shares": {"C153": 0.51}}], "included_correction_for_periodic_images_eV": 0.12}], "higher_forms_with_the_passivant": {"charge +2": {"HSE06": [{"eV_higher": 0.1, "net_spin_moment_mu_B": 1, "new_bonds_angstrom": {"Si140–N281": 1.8, "C153–C155": 1.29, "Si172–N281": 1.8, "Si173–N281": 1.77}, "broken_bonds_angstrom": {"Si140–C155": 3.4, "C153–C169": 2.58, "C155–Si172": 3.87, "C155–Si173": 3.3}}], "r²SCAN": [{"eV_higher": 0.61, "net_spin_moment_mu_B": 1, "new_bonds_angstrom": {"C155–N281": 1.43, "Si172–N281": 1.87, "Si173–N281": 1.89, "H183–N281": 1.03}, "broken_bonds_angstrom": {"C155–Si172": 2.68, "C155–Si173": 2.59, "C169–H183": 2.5}}, {"eV_higher": 1.03, "net_spin_moment_mu_B": 1, "new_bonds_angstrom": {"C155–N281": 1.43, "C169–N281": 1.31, "H183–O233": 1.02}, "broken_bonds_angstrom": {"C155–C169": 2.38, "C169–H183": 3.78}}]}, "charge +1": {"HSE06": [{"eV_higher": 0.17, "net_spin_moment_mu_B": 0, "new_bonds_angstrom": {"Si140–N281": 1.77, "C153–C155": 1.52, "C155–H183": 1.08, "Si172–N281": 1.76, "Si173–N281": 1.75}, "broken_bonds_angstrom": {"Si140–C155": 3.67, "C153–C169": 2.31, "C155–Si172": 3.76, "C155–Si173": 3.2, "C169–H183": 2.08}}], "r²SCAN": [{"eV_higher": 0.16, "net_spin_moment_mu_B": 0, "new_bonds_angstrom": {"Si140–N281": 1.77, "C153–C155": 1.53, "C155–H183": 1.08, "Si172–N281": 1.76, "Si173–N281": 1.75}, "broken_bonds_angstrom": {"Si140–C155": 3.69, "C153–C169": 2.32, "C155–Si172": 3.76, "C155–Si173": 3.2, "C169–H183": 2.09}}, {"eV_higher": 0.69, "net_spin_moment_mu_B": 0, "new_bonds_angstrom": {"C155–N281": 1.55, "C169–N281": 1.36, "H183–N281": 1.02}, "broken_bonds_angstrom": {"C155–C169": 2.34, "C169–H183": 2.01}}, {"eV_higher": 0.72, "net_spin_moment_mu_B": 0, "new_bonds_angstrom": {"C153–N281": 1.51, "C169–N281": 1.35, "H183–N281": 1.02}, "broken_bonds_angstrom": {"C153–C169": 2.41, "C169–H183": 1.97}}, {"eV_higher": 0.81, "net_spin_moment_mu_B": 0, "new_bonds_angstrom": {"C155–N281": 1.54, "C169–N281": 1.36, "H183–N281": 1.02}, "broken_bonds_angstrom": {"C155–C169": 2.35, "C169–H183": 1.99}}, {"eV_higher": 0.98, "net_spin_moment_mu_B": 0, "new_bonds_angstrom": {"C155–N281": 1.33, "Si172–N281": 1.77, "Si173–N281": 1.79}, "broken_bonds_angstrom": {"C155–Si172": 2.63, "C155–Si173": 2.53}}, {"eV_higher": 1.26, "net_spin_moment_mu_B": 0, "new_bonds_angstrom": {"C155–N281": 1.43, "Si172–N281": 1.67, "H183–N281": 1.01}, "broken_bonds_angstrom": {"C155–Si172": 2.78, "C169–H183": 2.66}}, {"eV_higher": 1.68, "net_spin_moment_mu_B": 0, "new_bonds_angstrom": {"C152–N281": 1.51, "C155–N281": 1.59, "C169–N281": 1.32}, "broken_bonds_angstrom": {"C152–C169": 2.48, "C155–C169": 2.23}}, {"eV_higher": 1.81, "net_spin_moment_mu_B": 0, "new_bonds_angstrom": {"C152–N281": 1.51, "C153–N281": 1.58, "C169–N281": 1.32}, "broken_bonds_angstrom": {"C152–C169": 2.48, "C153–C169": 2.22}}, {"eV_higher": 1.87, "net_spin_moment_mu_B": 0, "new_bonds_angstrom": {"C155–N281": 1.35, "C169–N281": 1.38}, "broken_bonds_angstrom": {"C155–C169": 2.46}}, {"eV_higher": 2.05, "net_spin_moment_mu_B": 0, "new_bonds_angstrom": {"C155–N281": 1.45, "C169–N281": 1.29, "H183–O233": 1.01}, "broken_bonds_angstrom": {"C155–C169": 2.39, "C169–H183": 3.73}}]}, "charge 0": {"HSE06": [{"eV_higher": 0.06, "net_spin_moment_mu_B": 1, "new_bonds_angstrom": {"Si140–N281": 1.75, "C153–C155": 1.51, "C155–H183": 1.08, "Si172–N281": 1.76, "Si173–N281": 1.74}, "broken_bonds_angstrom": {"Si140–C155": 3.64, "C153–C169": 2.5, "C155–Si172": 3.73, "C155–Si173": 3.17, "C169–H183": 2.03}}], "r²SCAN": [{"eV_higher": 0.06, "net_spin_moment_mu_B": 1, "new_bonds_angstrom": {"Si140–N281": 1.75, "C153–C155": 1.52, "C155–H183": 1.08, "Si172–N281": 1.76, "Si173–N281": 1.74}, "broken_bonds_angstrom": {"Si140–C155": 3.66, "C153–C169": 2.5, "C155–Si172": 3.73, "C155–Si173": 3.17, "C169–H183": 2.04}}, {"eV_higher": 0.28, "net_spin_moment_mu_B": 1, "new_bonds_angstrom": {"Si140–C169": 1.83, "C152–C155": 1.61, "C153–C155": 1.61, "C155–H183": 1.09, "C169–N281": 1.4, "Si172–N281": 1.72, "Si173–N281": 1.73}, "broken_bonds_angstrom": {"Si140–C155": 3.0, "C152–C169": 2.49, "C153–C169": 2.49, "C155–Si172": 3.52, "C155–Si173": 3.43, "C169–H183": 2.09}}, {"eV_higher": 0.42, "net_spin_moment_mu_B": 1, "new_bonds_angstrom": {"Si140–N281": 1.76, "C155–H183": 1.07, "Si172–N281": 1.76, "Si173–N281": 1.75}, "broken_bonds_angstrom": {"Si140–C155": 4.26, "C155–Si172": 3.42, "C155–Si173": 3.55, "C169–H183": 2.24}}, {"eV_higher": 0.77, "net_spin_moment_mu_B": 1, "new_bonds_angstrom": {"C169–N281": 1.28, "H183–N281": 1.02}, "broken_bonds_angstrom": {"C153–C169": 2.69, "C169–H183": 1.91}}, {"eV_higher": 0.8, "net_spin_moment_mu_B": 1, "new_bonds_angstrom": {"C169–N281": 1.28, "H183–N281": 1.02}, "broken_bonds_angstrom": {"C155–C169": 2.63, "C169–H183": 1.92}}, {"eV_higher": 0.95, "net_spin_moment_mu_B": 1, "new_bonds_angstrom": {"C155–N281": 1.52, "C169–N281": 1.39, "H183–N281": 1.01}, "broken_bonds_angstrom": {"C155–C169": 2.43, "C169–H183": 2.04}}, {"eV_higher": 1.02, "net_spin_moment_mu_B": 1, "new_bonds_angstrom": {"C155–N281": 1.42, "C169–N281": 1.41}, "broken_bonds_angstrom": {"C155–C169": 2.47}}, {"eV_higher": 1.35, "net_spin_moment_mu_B": 1, "new_bonds_angstrom": {"C155–N281": 1.45, "Si172–N281": 1.66, "H183–N281": 1.01}, "broken_bonds_angstrom": {"C155–Si172": 2.78, "C169–H183": 2.59}}, {"eV_higher": 1.42, "net_spin_moment_mu_B": 1, "new_bonds_angstrom": {"C155–N281": 1.45, "C169–N281": 1.27}, "broken_bonds_angstrom": {"C153–C169": 2.6, "C155–C169": 2.45}}, {"eV_higher": 1.7, "net_spin_moment_mu_B": 1, "new_bonds_angstrom": {"C152–N281": 1.54, "C155–N281": 1.55, "C169–N281": 1.39}, "broken_bonds_angstrom": {"C152–C169": 2.41, "C155–C169": 2.41}}]}, "charge −1": {"HSE06": [{"eV_higher": 0.15, "net_spin_moment_mu_B": 0, "new_bonds_angstrom": {"Si140–N281": 1.74, "C153–C155": 1.55, "C155–H183": 1.08, "C169–Si177": 2.08, "Si172–N281": 1.76, "Si173–N281": 1.73}, "broken_bonds_angstrom": {"Si140–C155": 3.55, "C153–C169": 2.62, "C155–Si172": 3.51, "C155–Si173": 3.15, "C169–H183": 2.05}}], "r²SCAN": [{"eV_higher": 0.14, "net_spin_moment_mu_B": 0, "new_bonds_angstrom": {"Si140–N281": 1.74, "C153–C155": 1.56, "C155–H183": 1.08, "C169–Si177": 2.08, "Si172–N281": 1.76, "Si173–N281": 1.74}, "broken_bonds_angstrom": {"Si140–C155": 3.58, "C153–C169": 2.63, "C155–Si172": 3.51, "C155–Si173": 3.16, "C169–H183": 2.06}}, {"eV_higher": 0.29, "net_spin_moment_mu_B": 0, "new_bonds_angstrom": {"Si140–N281": 1.74, "C153–C155": 1.51, "C155–Si170": 2.09, "Si172–N281": 1.75, "Si173–N281": 1.74}, "broken_bonds_angstrom": {"Si140–C155": 3.49, "C153–C169": 2.5, "C155–Si172": 3.75, "C155–Si173": 2.89}}, {"eV_higher": 0.81, "net_spin_moment_mu_B": 0, "new_bonds_angstrom": {"C155–N281": 1.48, "C169–N281": 1.42, "Si172–N281": 1.97}, "broken_bonds_angstrom": {"C155–C169": 2.47}}, {"eV_higher": 0.92, "net_spin_moment_mu_B": 0, "new_bonds_angstrom": {"C155–N281": 1.45, "C169–N281": 1.26}, "broken_bonds_angstrom": {"C152–C169": 2.67, "C155–C169": 2.43}}, {"eV_higher": 1.51, "net_spin_moment_mu_B": 0, "new_bonds_angstrom": {"C155–N281": 1.55, "C169–N281": 1.41, "H183–N281": 1.01}, "broken_bonds_angstrom": {"C155–C169": 2.54, "C169–H183": 2.04}}]}}, "charges_tried_and_not_held_with_the_passivant": {"r²SCAN": {"+3": "a hole lay in the stack's own filled states, wholly or in part", "−2": "an electron lay in the stack's own empty states, wholly or in part", "−3": "an electron lay in the stack's own empty states, wholly or in part"}}, "run_times": ["r²SCAN relaxation in our DFT code, 21 runs (280 atoms): 35 to 249 s each on 16 vCPUs (AMD EPYC).", "search of the defect's forms with the learned potential PET-MAD, 4 runs (280 to 281 atoms): 317 to 1,006 s each on 16 vCPUs (AMD EPYC).", "r²SCAN single point with a search for lower states in our DFT code, 5 runs (280 atoms): 101 to 186 s each on 16 vCPUs (AMD EPYC).", "r²SCAN rough single points on the proposed forms in our DFT code, 10 runs (280 to 281 atoms): 44 to 138 s each on 16 vCPUs (AMD EPYC, AMD EPYC 9755, Intel Xeon, Intel Xeon 6975P-C).", "relaxations with a learned potential, and not DFT, 14 runs (280 to 281 atoms): 6 to 16 s each on one shared H100.", "HSE06 relaxation in our DFT code, 4 runs (280 atoms): 175 to 605 s each on 16 vCPUs (AMD EPYC).", "HSE06 single point with a search for lower states in our DFT code, 6 runs (280 atoms): 29 to 34 s each on one H200.", "HSE06 relaxation in our DFT code (280 atoms): 17 s on one H200.", "HSE06 relaxation in our DFT code, 10 runs (280 to 281 atoms): 15 to 49 s each on one H100.", "HISS single point with a search for lower states in our DFT code, 6 runs (280 to 281 atoms): 45 to 48 s each on one H100.", "HISS single point with a search for lower states in our DFT code, 5 runs (280 atoms): 44 to 52 s each on one H200.", "TASK single point with a search for lower states in our DFT code, 6 runs (280 atoms): 90 to 256 s each on 16 vCPUs (AMD EPYC).", "r²SCAN relaxation in our DFT code, 70 runs (281 atoms): 11 to 30 s each on one H100.", "r²SCAN single point with a search for lower states in our DFT code, 7 runs (281 atoms): 13 to 16 s each on one H100.", "HSE06 single point with a search for lower states in our DFT code, 5 runs (281 atoms): 33 to 54 s each on one H100.", "TASK single point with a search for lower states in our DFT code, 5 runs (281 atoms): 14 to 17 s each on one H100."]}